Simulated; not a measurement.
{"title": "Co-reactant's ligand exchange, on α-cristobalite SiO₂(101) with 4.9 single silanols per nm²: first Ni(EtCp)₂ binds at O–H and loses EtCp as EtCpH; and in this step H₂O replaces the grafted group's EtCp with OH, releasing EtCpH", "sort": "co-reactant's ligand exchange", "process": "Steps of this sort occur in a co-reactant's half-cycle of atomic layer deposition. These molecules and this surface are one of many combinations that were calculated for comparison, and need not be a working process.", "equation": "O–Ni(EtCp)* + H₂O → O–Ni(OH)* + EtCpH", "notation": "A star marks what is bound to the surface. The atoms before a grafted atom count the surface's hydrogens that its ligands have taken, and it may be bonded to more. EtCp is ethylcyclopentadienyl.", "surface": "α-cristobalite SiO₂(101) with 4.9 single silanols per nm², carrying the product of O–H* + Ni(EtCp)₂ → O–Ni(EtCp)* + EtCpH. Its Ni atom is bonded to one O and one OH of the face's own", "molecules": ["Ni(EtCp)₂, bis(ethylcyclopentadienyl)nickel", "H₂O, water", "EtCpH, 1-ethylcyclopentadiene"], "series": [{"series": "on α-cristobalite SiO₂(101) with 4.9 single silanols per nm²: first M(EtCp)₂ binds at O–H and loses EtCp as EtCpH; and in this step H₂O replaces the grafted group's EtCp with OH, releasing EtCpH", "what_changes": "the central atom M", "here": "Ni"}, {"series": "on α-cristobalite SiO₂(101) with 4.9 single silanols per nm²: first NiL₂ binds at O–H and loses L as HL; and in this step H₂O replaces the grafted group's L with OH, releasing HL", "what_changes": "the ligand L", "here": "EtCp"}], "method": {"slab": "The slab was cut from the bulk crystal, with two sheets of tetrahedra. Its lowest layers are held at the bulk's places, and their cut bonds are capped with H. Its top was annealed with the learned potential PET-MAD-S 1.6, and r²SCAN+rVV10 then chose among several forms. The cell has r²SCAN+rVV10's own lattice constants. For this record DFT relaxed all but the 40 held atoms of the slab's 128 (NiSi₃₂C₇H₂₄O₆₄), in a periodic cell of 12.86 by 12.86 Å at 99° (1.63 nm²) that is 27.5 Å high.", "dft": "Plane-wave PAW DFT in our DFT code, with a cutoff of 540 eV (around which the plane waves fade out), the Γ point alone, Gaussian smearing of 0.01 eV and a dipole correction. Each gas is one molecule in a box, at the same cutoff. Structures were converged on r²SCAN+rVV10's own forces, to 0.03 eV/Å unless a doubt says otherwise, by our optimiser, in which a learned potential only chooses the next point. Each energy is then a single point with a search for lower electronic states, magnetic ones included. The values in HSE06-D3(BJ), rev-vdW-DF2, RPBE and ωB97M-V are such single points on r²SCAN+rVV10's structures, and not those methods' own minima or saddles. RPBE has no dispersion term, so can put a state that dispersion binds, as it does a large adsorbed molecule, far too high.", "search": "Paths were searched with the potential PET-MAD (PET-MAD-S 1.6, learned from r²SCAN without spin), with D3(BJ) added. From 5 choices of reacting atoms it relaxed 211 poses with the bonds half made, tried to climb from 32 of them to saddles, and drove the bonds from 20 other starts, and found 47 paths, repeats included. The choices were of these sorts: at the grafted Ni, with the molecule's hydrogen going straight to the EtCp; at the grafted Ni, with the molecule's proton passed on by an OH bonded to one Ni and one Si; at the grafted Ni, with the molecule's proton passed on by an OH bonded to one Si. A second learned potential made 149 further searches for saddles and relaxed 200 poses of the adsorbed gas. The path that is given began as the second potential's proposal. 10 of the lowest paths were then tried in DFT. The record gives one that runs downhill from the gas if there is one, and otherwise the lowest, preferring those without side reactions. Each saddle has a negative curvature in DFT, and was followed down on both sides. A lower path, or another reaction altogether, may exist. Any barrier between the gas and the path's start wasn't searched for in DFT.", "zero_point_terms": "They are harmonic, from the vibrations of 17 atoms at and around the reacting bonds, with all the others held. Each is for r²SCAN+rVV10's own states, and needn't suit a method whose value is between others. None is given for a value whose free molecule isn't wholly among those atoms.", "warnings": "The optimiser's points go through the program's interface for dynamics, which can warn of a trajectory's energy whenever the search jumps to an unrelated structure. A real change of electronic state at a given structure shows against its single point, and is then listed as a doubt."}, "known_errors": ["This sort of step missed our check against measurements. Against 4 measured apparent activation energies, of silanes with silica's OH and of water with Al–CH₃, with zero-point terms added, r²SCAN+rVV10 was off by 0.27 eV on average (31% of their mean size), and too low in 2. On the same structures the error was 0.26 eV (30%) in HSE06-D3(BJ), 0.28 eV (33%) in rev-vdW-DF2, 0.48 eV (56%) in RPBE. Of 5 differences over 0.3 eV between those cases, r²SCAN+rVV10 had the right sign in 3, and was off by 0.45 eV (55%) on average. One reference was measured in supercritical CO₂, and one is our slope through two measured rates. No barrier of a metal precursor, or on a nitride, was checked. As a rough test of energies, one molecule's ligand exchanges in r²SCAN+rVV10 released this share of a whole cycle's measured heat, which includes the film's condensation: 72% for Al₂O₃.", "In 97 random steps of this kind, searched with one potential, a second search with twice the tries found a path more than 0.1 eV lower, or one with no barrier, in 16, where barriers averaged 0.9 eV. Three slower ones hadn't ended, and neither search can find a mechanism that wasn't among its routes.", "On our structures, mostly of non-metals, VASP's single points repeated 133 of r²SCAN+rVV10's barriers to 0.008 eV on average (1% of their mean size), and 159 reaction energies to 0.012 eV (1%). A finer k-mesh moved such values by under 0.01 eV on average (under 1%), and by 0.17 eV at most.", "Energies are electronic ones, extrapolated to no smearing, with no zero-point, thermal or entropy terms and no spin–orbit coupling. They hold for this slab and coverage, and the slab's size wasn't varied for this case."], "doubts": ["Some of these results are doubtful; see the notes after them."], "reacting_bonds": {"site_and_mechanism": "at the grafted Ni, with the molecule's hydrogen going straight to the EtCp", "bonds_to_form": ["H130–C113", "Ni112–O129"], "bonds_to_break": ["O129–H130"], "bonds_free_to_break_or_stay": ["Ni112–C113", "Ni112–C114", "Ni112–C117", "Ni112–C118", "Ni112–C119"]}, "outcome": "Two saddles were found on the path. The path's largest rise is from the adsorbed complex to the products apart.", "values": [{"quantity": "barrier", "definition": "The energy of saddle 2 less that of the adsorbed complex. It's the path's largest rise from a minimum to a later saddle. The path itself starts 0.12 eV above the latter, and no barrier between those two was calculated.", "eV": {"r²SCAN+rVV10": 1.17, "HSE06-D3(BJ)": 1.22, "rev-vdW-DF2": 1.39, "RPBE": 1.23, "ωB97M-V": 1.36}, "agreement": "The slab's 4 methods with dispersion span 0.22 eV, or 19% of r²SCAN+rVV10's value.", "zero_point_term_to_add_eV": {"r²SCAN+rVV10": -0.16}}, {"quantity": "saddle's energy from the gas", "definition": "The energy of saddle 2 less that of the reactants apart. It's negative where the saddle lies below the gas's level.", "eV": {"r²SCAN+rVV10": 0.32, "HSE06-D3(BJ)": 0.43, "rev-vdW-DF2": 0.64, "RPBE": 0.79, "ωB97M-V": 0.59}, "agreement": "The slab's 4 methods with dispersion agree on the sign, and span 0.32 eV, or 100% of r²SCAN+rVV10's value. RPBE, without dispersion, has the same sign as r²SCAN+rVV10.", "zero_point_term_to_add_eV": {"r²SCAN+rVV10": -0.03}}, {"quantity": "reverse barrier", "definition": "The energy of saddle 2 less that of the path's end. It's the largest such rise on the way back from the path's end.", "eV": {"r²SCAN+rVV10": 0.34, "HSE06-D3(BJ)": 0.38, "rev-vdW-DF2": 0.35, "RPBE": 0.34, "ωB97M-V": 0.53}, "agreement": "The slab's 4 methods with dispersion span 0.19 eV, or 56% of r²SCAN+rVV10's value.", "zero_point_term_to_add_eV": {"r²SCAN+rVV10": -0.12}}, {"quantity": "largest rise", "definition": "Each method's own largest rise from one state to a later one, between the reactants and the products, among the states that it calculated. In r²SCAN+rVV10 it's from the adsorbed complex to the products apart.", "eV": {"r²SCAN+rVV10": 1.75, "HSE06-D3(BJ)": 1.62, "rev-vdW-DF2": 1.79, "RPBE": 1.23, "ωB97M-V": 1.64}, "agreement": "The slab's 4 methods with dispersion span 0.17 eV, or 10% of r²SCAN+rVV10's value."}, {"quantity": "adsorption energy", "definition": "The energy of the adsorbed complex less that of the reactants apart. It's negative where the gas binds, before it reacts. Only places near the reacting sites were searched.", "eV": {"r²SCAN+rVV10": -0.85, "HSE06-D3(BJ)": -0.79, "rev-vdW-DF2": -0.75, "RPBE": -0.44, "ωB97M-V": -0.77}, "agreement": "The slab's 4 methods with dispersion agree on the sign, and span 0.10 eV, or 12% of r²SCAN+rVV10's value. RPBE, without dispersion, has the same sign as r²SCAN+rVV10.", "zero_point_term_to_add_eV": {"r²SCAN+rVV10": 0.13}}, {"quantity": "reaction energy", "definition": "The energy of the products apart less that of the reactants apart. It's negative where the step releases energy. The surface after was relaxed from this path's end, and may not be in its lowest form.", "eV": {"r²SCAN+rVV10": 0.9, "HSE06-D3(BJ)": 0.83, "rev-vdW-DF2": 1.03, "RPBE": 0.39, "ωB97M-V": 0.86}, "agreement": "The slab's 4 methods with dispersion agree on the sign, and span 0.20 eV, or 22% of r²SCAN+rVV10's value. RPBE, without dispersion, has the same sign as r²SCAN+rVV10."}, {"quantity": "reaction energy to the lowest product found", "definition": "The same equation's energy, to the lowest product found, which DFT relaxed from a like state that this or another case had reached on the same face. This case's series take this value. In it Ni112 is bonded to O98, O129 and O105; O129 is bonded to H131 and Ni112.", "eV": {"r²SCAN+rVV10": 0.79, "HSE06-D3(BJ)": 0.71, "rev-vdW-DF2": 0.93, "RPBE": 0.29, "ωB97M-V": 0.74}, "agreement": "The slab's 4 methods with dispersion agree on the sign, and span 0.22 eV, or 28% of r²SCAN+rVV10's value. RPBE, without dispersion, has the same sign as r²SCAN+rVV10."}, {"quantity": "reaction energy before anything leaves", "definition": "The energy of the path's end less that of the reactants apart.", "eV": {"r²SCAN+rVV10": -0.03, "HSE06-D3(BJ)": 0.05, "rev-vdW-DF2": 0.29, "RPBE": 0.45, "ωB97M-V": 0.06}, "agreement": "The slab's 4 methods with dispersion lie on both sides of zero, and span 0.32 eV.", "zero_point_term_to_add_eV": {"r²SCAN+rVV10": 0.09}}, {"quantity": "desorption energy of what leaves", "definition": "The energy of the products apart less that of the path's end. It includes the surface's relaxation afterwards, and no barrier to it was searched for.", "eV": {"r²SCAN+rVV10": 0.93, "HSE06-D3(BJ)": 0.78, "rev-vdW-DF2": 0.74, "RPBE": -0.06, "ωB97M-V": 0.8}, "agreement": "The slab's 4 methods with dispersion agree on the sign, and span 0.19 eV, or 20% of r²SCAN+rVV10's value. RPBE, without dispersion, has the opposite sign to r²SCAN+rVV10."}], "rate_constants": {"about": "log₁₀ of rates in s⁻¹ over one saddle at one site, by harmonic transition-state theory. Each takes its method's energies, and r²SCAN+rVV10's quantum vibrations of the atoms that the zero-point terms cover, with those under 50 cm⁻¹ raised to that. The spread is that of the methods with dispersion. It isn't the whole error, since tunnelling, other paths, anharmonic motion and the other atoms' entropy are left out. None is given where a barrier is too low for the theory, or from a molecule that the method binds by under 3kT. They haven't been checked against measurements, and aren't rates of growth or etching.", "tables": [{"of": "From the gas over saddle 2. It's for a free site and an ideal gas at 1 Torr, and holds while adsorbed molecules mostly desorb again. None is given where they would mostly fill the site. The products lie above this saddle, so the whole step can be far slower.", "rates": [{"celsius": 100, "log10_per_second": {"r²SCAN+rVV10": -1.8, "HSE06-D3(BJ)": -3.3, "rev-vdW-DF2": -6.1, "RPBE": -8.1, "ωB97M-V": -5.4}, "spread_in_decades": 4.3}, {"celsius": 200, "log10_per_second": {"r²SCAN+rVV10": -1.0, "HSE06-D3(BJ)": -2.2, "rev-vdW-DF2": -4.4, "RPBE": -6.0, "ωB97M-V": -3.9}, "spread_in_decades": 3.4}, {"celsius": 300, "log10_per_second": {"r²SCAN+rVV10": -0.5, "HSE06-D3(BJ)": -1.5, "rev-vdW-DF2": -3.3, "RPBE": -4.6, "ωB97M-V": -2.9}, "spread_in_decades": 2.8}, {"celsius": 400, "log10_per_second": {"r²SCAN+rVV10": -0.1, "HSE06-D3(BJ)": -1.0, "rev-vdW-DF2": -2.5, "RPBE": -3.6, "ωB97M-V": -2.1}, "spread_in_decades": 2.4}]}, {"of": "From the adsorbed complex over saddle 2. The molecule can desorb instead, so this doesn't rank gases by how readily they react. The products lie above this saddle, so the whole step can be far slower.", "rates": [{"celsius": 100, "log10_per_second": {"r²SCAN+rVV10": -1.1, "HSE06-D3(BJ)": -1.7, "rev-vdW-DF2": -4.1, "RPBE": -1.9, "ωB97M-V": -3.7}, "spread_in_decades": 3.0}, {"celsius": 200, "log10_per_second": {"r²SCAN+rVV10": 1.8, "HSE06-D3(BJ)": 1.3, "rev-vdW-DF2": -0.6, "RPBE": 1.2, "ωB97M-V": -0.2}, "spread_in_decades": 2.4}, {"celsius": 300, "log10_per_second": {"r²SCAN+rVV10": 3.7, "HSE06-D3(BJ)": 3.3, "rev-vdW-DF2": 1.8, "RPBE": 3.2, "ωB97M-V": 2.1}, "spread_in_decades": 1.9}, {"celsius": 400, "log10_per_second": {"r²SCAN+rVV10": 5.1, "HSE06-D3(BJ)": 4.7, "rev-vdW-DF2": 3.4, "RPBE": 4.6, "ωB97M-V": 3.6}, "spread_in_decades": 1.7}]}, {"of": "Backwards from the path's end over saddle 2. The molecule can desorb instead, so this doesn't rank gases by how readily they react.", "rates": [{"celsius": 100, "log10_per_second": {"r²SCAN+rVV10": 9.3, "HSE06-D3(BJ)": 8.8, "rev-vdW-DF2": 9.2, "RPBE": null, "ωB97M-V": 6.8}, "spread_in_decades": 2.5}, {"celsius": 200, "log10_per_second": {"r²SCAN+rVV10": 10.0, "HSE06-D3(BJ)": 9.6, "rev-vdW-DF2": 9.9, "RPBE": null, "ωB97M-V": 8.0}, "spread_in_decades": 2.0}, {"celsius": 300, "log10_per_second": {"r²SCAN+rVV10": 10.4, "HSE06-D3(BJ)": 10.1, "rev-vdW-DF2": 10.3, "RPBE": null, "ωB97M-V": 8.8}, "spread_in_decades": 1.6}, {"celsius": 400, "log10_per_second": {"r²SCAN+rVV10": 10.7, "HSE06-D3(BJ)": 10.4, "rev-vdW-DF2": 10.6, "RPBE": null, "ωB97M-V": 9.3}, "spread_in_decades": 1.4}]}]}, "notes": ["Where two minima follow each other on the path, the saddle between them wasn't located. They can differ in conformation or in bonding.", "HSE06-D3(BJ)'s values are less sure, since the program warned of saddle 1, saddle 2 and the path's end (dispersion reference change)."], "states": {"about": "All of these are r²SCAN+rVV10's, unless a key names another method. An atom's number is its place in the cell, and a bonded neighbour is any atom within about 1.3 times the sum of the covalent radii, which at a saddle can be a mere contact. Energies count from the surface before the step, with any arriving gas far away. An imaginary wavenumber is from DFT's curvature along a direction that the optimiser's model gave, so its size is a lower limit. Stiff vibrations are the harmonic ones above 1300 cm⁻¹, of the atoms around the reacting bonds alone. Atoms' moments are Hirshfeld's. A slab's gap and edges are those of the whole thin slab at its k-points, surface states and underside included, so they aren't the material's own. Where a molecule has no bound empty level, its LUMO is a state of its box. The dipole is the whole cell's, and is positive where its positive end is on top.", "in_order": [{"state": "the surface before the step", "is": "a minimum", "lengths_Å": {"Ni112–C113": 2.13, "Ni112–C114": 2.17, "Ni112–C117": 2.13, "Ni112–C118": 2.12, "Ni112–C119": 2.11}, "bonded_neighbours_Å": {"Ni112": "O98 1.88, C119 2.11, C118 2.12, C117 2.13, C113 2.13, C114 2.17", "C113": "H120 1.08, C114 1.42, C119 1.43, Ni112 2.13", "C114": "C113 1.42, C117 1.43, C115 1.50, Ni112 2.17", "C117": "H126 1.08, C118 1.42, C114 1.43, Ni112 2.13", "C118": "H127 1.08, C119 1.42, C117 1.42, Ni112 2.12", "C119": "H128 1.08, C118 1.42, C113 1.43, Ni112 2.11"}, "bader_charges_e": {"Ni112": 1.01, "C113": -0.13, "C114": -0.08, "C117": -0.13, "C118": -0.12, "C119": -0.13}, "moments_muB": {"cell": 2.0, "Ni112": 1.42}, "gap_eV": {"r²SCAN+rVV10": 1.5, "HSE06-D3(BJ)": 3.27}, "band_edges_from_the_vacuum_eV": {"r²SCAN+rVV10": {"highest_filled": -4.94, "lowest_empty": -3.43}, "HSE06-D3(BJ)": {"highest_filled": -5.7, "lowest_empty": -2.43}}, "dipole_e_Å": 0.24}, {"state": "the arriving gas", "is": "a molecule of H₂O", "lengths_Å": {"O129–H130": 0.96}, "stiff_vibrations_per_cm": [1642, 3811, 3913], "bonded_neighbours_Å": {"O129": "H130 0.96, H131 0.96", "H130": "O129 0.96"}, "bader_charges_e": {"O129": -1.13, "H130": 0.57}, "homo_lumo_gap_eV": {"r²SCAN+rVV10": 7.22, "HSE06-D3(BJ)": 7.97}}, {"state": "the adsorbed complex", "is": "a minimum off the path, the lowest that was found with the gas whole, which may lie at another site", "energy_eV": -0.85, "lengths_Å": {"O129–H130": 0.97, "O129–Ni112": 2.09, "H131–O104": 1.85}, "bonded_neighbours_Å": {"O104": "H108 0.97, Si81 1.64", "Ni112": "O98 1.90, O129 2.09, C113 2.12, C119 2.13, C118 2.14, C114 2.17, C117 2.17", "O129": "H130 0.97, H131 0.98, Ni112 2.09", "H130": "O129 0.97", "H131": "O129 0.98"}, "bader_charges_e": {"O104": -1.45, "Ni112": 1.01, "O129": -1.2, "H130": 0.61, "H131": 0.63, "sum over the atoms from the gas": 0.04}, "moments_muB": {"cell": 2.0, "Ni112": 1.42}, "gap_eV": {"r²SCAN+rVV10": 1.46, "HSE06-D3(BJ)": 3.27}, "dipole_e_Å": 0.13}, {"state": "the path's start", "is": "a minimum", "energy_eV": -0.73, "lengths_Å": {"H130–C113": 3.29, "Ni112–O129": 2.19, "O129–H130": 0.96, "Ni112–C113": 2.12, "Ni112–C114": 2.15, "Ni112–C117": 2.16, "Ni112–C118": 2.15, "Ni112–C119": 2.13}}, {"state": "saddle 1", "is": "a saddle", "energy_eV": 0.02, "lengths_Å": {"H130–C113": 2.19, "Ni112–O129": 2.03, "O129–H130": 0.98, "Ni112–C113": 2.87, "Ni112–C114": 2.57, "Ni112–C117": 2.1, "Ni112–C118": 2.15, "Ni112–C119": 2.64}, "angles_deg": {"O129–H130–C113": 135, "Ni112–C113–H130": 54, "H130–O129–Ni112": 98, "C113–Ni112–O129": 72, "C114–Ni112–O129": 90, "C117–Ni112–O129": 123, "C118–Ni112–O129": 115, "C119–Ni112–O129": 83}, "imaginary_wavenumber_per_cm": 181, "bonded_neighbours_Å": {"Ni112": "O98 1.93, O129 2.03, C117 2.10, C118 2.15", "C113": "H120 1.08, C119 1.41, C114 1.42", "C114": "C113 1.42, C117 1.43, C115 1.50", "C117": "H126 1.08, C114 1.43, C118 1.43, Ni112 2.10", "C118": "H127 1.08, C119 1.42, C117 1.43, Ni112 2.15", "C119": "H128 1.08, C113 1.41, C118 1.42", "O129": "H131 0.96, H130 0.98, Ni112 2.03", "H130": "O129 0.98"}, "bader_charges_e": {"Ni112": 1.14, "C113": -0.12, "C114": -0.07, "C117": -0.19, "C118": -0.19, "C119": -0.09, "O129": -1.16, "H130": 0.6}, "moments_muB": {"cell": 2.0, "Ni112": 1.57, "C114": 0.12, "C119": 0.12}, "gap_eV": {"r²SCAN+rVV10": 1.56, "HSE06-D3(BJ)": 3.21}, "dipole_e_Å": 0.33}, {"state": "intermediate 1", "is": "a minimum", "energy_eV": -0.03, "lengths_Å": {"H130–C113": 2.07, "Ni112–O129": 2.03, "O129–H130": 0.98, "Ni112–C113": 3.14, "Ni112–C114": 2.73, "Ni112–C117": 2.06, "Ni112–C118": 2.15, "Ni112–C119": 2.86}}, {"state": "intermediate 2", "is": "a minimum", "energy_eV": 0.01, "lengths_Å": {"H130–C113": 1.9, "Ni112–O129": 2.06, "O129–H130": 1.0, "Ni112–C113": 3.19, "Ni112–C114": 2.77, "Ni112–C117": 2.08, "Ni112–C118": 2.16, "Ni112–C119": 2.9}}, {"state": "saddle 2", "is": "a saddle", "energy_eV": 0.32, "lengths_Å": {"H130–C113": 1.32, "Ni112–O129": 1.95, "O129–H130": 1.32, "Ni112–C113": 2.99, "Ni112–C114": 2.66, "Ni112–C117": 2.16, "Ni112–C118": 2.29, "Ni112–C119": 2.84}, "angles_deg": {"O129–H130–C113": 158, "Ni112–C113–H130": 51, "H130–O129–Ni112": 92, "C113–Ni112–O129": 59, "C114–Ni112–O129": 75, "C117–Ni112–O129": 106, "C118–Ni112–O129": 104, "C119–Ni112–O129": 76}, "imaginary_wavenumber_per_cm": 879, "bonded_neighbours_Å": {"Ni112": "O98 1.86, O129 1.95, O104 2.15, C117 2.16, C118 2.29", "C113": "H120 1.08, H130 1.32, C119 1.44, C114 1.45", "C114": "C117 1.40, C113 1.45, C115 1.49", "C117": "H126 1.08, C114 1.40, C118 1.45, Ni112 2.16", "C118": "H127 1.08, C119 1.39, C117 1.45, Ni112 2.29", "C119": "H128 1.08, C118 1.39, C113 1.44", "O129": "H131 0.96, Ni112 1.95", "H130": "C113 1.32"}, "bader_charges_e": {"Ni112": 1.21, "C113": -0.19, "C114": -0.04, "C117": -0.16, "C118": -0.15, "C119": -0.05, "O129": -1.17, "H130": 0.41}, "moments_muB": {"cell": 2.0, "Ni112": 1.6}, "gap_eV": {"r²SCAN+rVV10": 2.25, "HSE06-D3(BJ)": 3.65}, "dipole_e_Å": 0.43}, {"state": "the path's end", "is": "a minimum", "energy_eV": -0.03, "lengths_Å": {"H130–C113": 1.1, "Ni112–O129": 1.88, "O129–H130": 2.28, "Ni112–C113": 3.02, "Ni112–C114": 2.5, "Ni112–C117": 2.18, "Ni112–C118": 2.51, "Ni112–C119": 2.96}, "bonded_neighbours_Å": {"Ni112": "O98 1.85, O129 1.88, O104 2.17, C117 2.18", "C113": "H130 1.10, H120 1.10, C119 1.49, C114 1.50", "C114": "C117 1.37, C115 1.49, C113 1.50", "C117": "H126 1.08, C114 1.37, C118 1.47, Ni112 2.18", "C118": "H127 1.08, C119 1.35, C117 1.47", "C119": "H128 1.08, C118 1.35, C113 1.49", "O129": "H131 0.96, Ni112 1.88", "H130": "C113 1.10"}, "bader_charges_e": {"Ni112": 1.24, "C113": 0.0, "C114": -0.05, "C117": -0.14, "C118": -0.09, "C119": -0.04, "O129": -1.19, "H130": 0.1}, "moments_muB": {"cell": 2.0, "Ni112": 1.63}, "gap_eV": {"r²SCAN+rVV10": 2.23, "HSE06-D3(BJ)": 3.98}, "dipole_e_Å": 0.65}, {"state": "the surface after the step", "is": "a minimum", "lengths_Å": {"Ni112–O129": 1.79}, "stiff_vibrations_per_cm": [3816], "bonded_neighbours_Å": {"Ni112": "O98 1.78, O129 1.79, O104 2.10", "O129": "H131 0.96, Ni112 1.79"}, "bader_charges_e": {"Ni112": 1.24, "O129": -1.16}, "moments_muB": {"cell": 2.0, "Ni112": 1.64, "O129": 0.15, "O98": 0.12}, "gap_eV": {"r²SCAN+rVV10": 2.53, "HSE06-D3(BJ)": 4.98}, "band_edges_from_the_vacuum_eV": {"r²SCAN+rVV10": {"highest_filled": -6.79, "lowest_empty": -4.26}, "HSE06-D3(BJ)": {"highest_filled": -8.15, "lowest_empty": -3.17}}, "dipole_e_Å": -0.04}, {"state": "the leaving gas", "is": "a molecule of C₇H₁₀", "lengths_Å": {"H130–C113": 1.1}, "bonded_neighbours_Å": {"C113": "H120 1.10, H130 1.10, C119 1.50, C114 1.50", "C114": "C117 1.35, C115 1.49, C113 1.50", "C117": "H126 1.08, C114 1.35, C118 1.46", "C118": "H127 1.08, C119 1.35, C117 1.46", "C119": "H128 1.08, C118 1.35, C113 1.50", "H130": "C113 1.10"}, "bader_charges_e": {"C113": 0.01, "C114": -0.04, "C117": -0.05, "C118": -0.04, "C119": -0.05, "H130": 0.02}, "homo_lumo_gap_eV": {"r²SCAN+rVV10": 3.97, "HSE06-D3(BJ)": 4.78}}]}, "structures": {"about": "Positions in Å of the reacting groups and the atoms that hold them, with the vacuum along +z. The slab is periodic in its plane, so two bonded atoms may be printed a cell apart. The minima and saddles are r²SCAN+rVV10's.", "the path's start": "O98 1.32 11.37 13.80; O104 4.84 11.65 14.24; Ni112 1.74 10.85 15.51; C113 1.60 10.35 17.57; C114 0.58 9.64 16.86; C115 -0.89 9.78 17.04; C116 -1.66 9.91 15.73; C117 1.24 8.79 15.92; C118 2.65 8.97 16.06; C119 2.87 9.93 17.08; H120 1.41 11.07 18.35; H121 -1.26 8.90 17.59; H122 -1.09 10.64 17.68; H123 -1.49 9.04 15.08; H124 -1.33 10.79 15.17; H125 -2.73 9.99 15.90; H126 0.76 8.14 15.20; H127 3.41 8.49 15.46; H128 3.83 10.29 17.41; O129 2.71 12.81 15.56; H130 3.03 13.08 16.43; H131 3.51 12.52 15.07", "saddle 1": "O98 1.46 11.58 13.70; O104 4.64 11.62 14.18; Ni112 2.70 11.01 15.06; C113 2.17 10.61 17.85; C114 1.25 10.03 16.94; C115 -0.24 10.11 17.01; C116 -0.95 10.07 15.66; C117 2.00 9.26 16.00; C118 3.39 9.41 16.32; C119 3.47 10.25 17.47; H120 1.89 11.21 18.71; H121 -0.61 9.29 17.63; H122 -0.52 11.03 17.54; H123 -0.72 9.14 15.12; H124 -0.63 10.90 15.03; H125 -2.03 10.12 15.78; H126 1.59 8.58 15.27; H127 4.20 8.85 15.87; H128 4.39 10.55 17.95; O129 2.62 12.84 15.95; H130 2.55 12.53 16.88; H131 3.45 13.31 15.88", "saddle 2": "O98 1.47 11.26 13.85; O104 4.64 11.52 14.11; Ni112 2.76 11.69 15.13; C113 2.52 12.87 17.86; C114 1.35 12.17 17.34; C115 0.00 12.79 17.19; C116 -0.95 12.00 16.29; C117 1.77 10.92 16.88; C118 3.18 10.77 17.18; C119 3.61 11.92 17.83; H120 2.45 13.67 18.59; H121 -0.44 12.91 18.19; H122 0.13 13.80 16.80; H123 -1.16 11.02 16.70; H124 -0.52 11.87 15.30; H125 -1.90 12.53 16.19; H126 1.13 10.16 16.45; H127 3.76 9.87 17.01; H128 4.62 12.11 18.16; O129 2.94 13.61 15.42; H130 2.80 13.47 16.72; H131 3.80 13.99 15.20", "the path's end": "O98 1.46 11.22 13.87; O104 4.62 11.54 14.12; Ni112 2.70 11.85 15.08; C113 2.46 12.61 18.00; C114 1.35 12.02 17.18; C115 0.04 12.70 16.98; C116 -0.96 11.93 16.13; C117 1.76 10.79 16.74; C118 3.14 10.55 17.18; C119 3.56 11.61 17.90; H120 2.14 12.76 19.04; H121 -0.38 12.91 17.97; H122 0.24 13.68 16.54; H123 -1.21 10.97 16.58; H124 -0.54 11.73 15.14; H125 -1.88 12.50 16.01; H126 1.15 10.08 16.20; H127 3.70 9.65 16.96; H128 4.54 11.73 18.35; O129 2.91 13.70 15.34; H130 2.76 13.60 17.62; H131 3.65 14.05 14.85"}, "notes_on_the_results": {"doubts": ["Another proposed path, which might be lower, came to nothing in DFT. Its hardest step came after the ligand was freed."]}, "run_times": ["search for the lowest product with the learned potential PET-MAD and D3(BJ), 2 runs (131 to 145 atoms): 564 to 666 s each on 16 vCPUs (AMD EPYC).", "first guesses at the step's saddles with the learned potential PET-MAD and D3(BJ), 2 runs (131 to 145 atoms): 711 to 934 s each on 16 vCPUs (AMD EPYC).", "relaxations with a learned potential, and not DFT, 3 runs (114 to 131 atoms): 14 to 46 s each on one shared H100.", "checks of the proposed structures with the learned potential PET-MAD and D3(BJ), 3 runs (131 to 145 atoms): 81 to 333 s each on 8 vCPUs (AMD EPYC, Intel Xeon).", "r²SCAN+rVV10 relaxation in our DFT code, with the learned potential PET-MAD choosing the steps, 25 runs (112 to 131 atoms): 32 to 1,736 s each on 16 vCPUs (AMD EPYC, Intel Xeon).", "r²SCAN+rVV10 single point in our DFT code, with a search for lower electronic states, 28 runs (112 to 131 atoms): 43 to 501 s each on 16 vCPUs (AMD EPYC, AMD EPYC 9755, Intel Xeon, Intel Xeon 6975P-C).", "r²SCAN+rVV10 relaxation of a molecule in our DFT code, with the learned potential PET-MAD choosing the steps (33 atoms): 97 s on 16 vCPUs (AMD EPYC).", "r²SCAN+rVV10 single point of a molecule in our DFT code, with a search for lower electronic states (33 atoms): 97 s on 16 vCPUs (Intel Xeon).", "search for the step's paths with the learned potential PET-MAD and D3(BJ) (131 atoms): 5,742 s on 16 vCPUs (AMD EPYC).", "searches for saddles and their ends with a learned potential, and not DFT, 3 runs (131 atoms): 21 to 578 s each on one shared H100.", "turning groups about their bonds, with no energies: 3 s on 4 vCPUs (Intel Xeon).", "r²SCAN+rVV10 relaxation of a molecule in our DFT code, with the learned potential PET-MAD choosing the steps, 3 runs (3 to 17 atoms): 12 to 127 s each on 8 vCPUs (AMD EPYC, Intel Xeon).", "r²SCAN+rVV10 single point of a molecule in our DFT code, with a search for lower electronic states, 3 runs (3 to 17 atoms): 15 to 191 s each on 8 vCPUs (AMD EPYC, Intel Xeon).", "r²SCAN+rVV10 search for saddles and their ends in our DFT code, with the learned potential PET-MAD choosing the steps, 3 runs (131 atoms): 4,655 to 16,331 s each on 16 vCPUs (AMD EPYC, Intel Xeon).", "rev-vdW-DF2 single point in our DFT code, with a search for lower electronic states, 2 runs (114 to 128 atoms): 68 to 113 s each on 16 vCPUs (AMD EPYC, AMD EPYC 9755).", "RPBE single point in our DFT code, with a search for lower electronic states, 2 runs (114 to 128 atoms): 42 to 77 s each on 16 vCPUs (AMD EPYC, Intel Xeon).", "HSE06-D3(BJ) single point in our DFT code, with a search for lower electronic states, 2 runs (114 to 128 atoms): 19 to 21 s each on one H100.", "ωB97M-V single point in our DFT code, with a search for lower electronic states, 2 runs (114 to 128 atoms): 55 to 57 s each on one H100.", "rev-vdW-DF2 single point of a molecule in our DFT code, with a search for lower electronic states, 2 runs (3 to 17 atoms): 11 to 38 s each on 8 vCPUs (AMD EPYC, AMD EPYC 9755).", "RPBE single point of a molecule in our DFT code, with a search for lower electronic states, 2 runs (3 to 17 atoms): 6 to 37 s each on 8 vCPUs (AMD EPYC, Intel Xeon).", "HSE06-D3(BJ) single point of a molecule in our DFT code, with a search for lower electronic states, 2 runs (3 to 17 atoms): 12 to 32 s each on 8 vCPUs (AMD EPYC).", "ωB97M-V single point of a molecule in our DFT code, with a search for lower electronic states, 2 runs (3 to 17 atoms): 34 to 292 s each on 8 vCPUs (AMD EPYC, Intel Xeon).", "rev-vdW-DF2 single points on 5 structures in our DFT code, with a search for lower electronic states (131 atoms): 606 s on 16 vCPUs (AMD EPYC 9755).", "RPBE single points on 5 structures in our DFT code, with a search for lower electronic states (131 atoms): 510 s on 16 vCPUs (Intel Xeon).", "HSE06-D3(BJ) single points on 5 structures in our DFT code, with a search for lower electronic states (131 atoms): 103 s on one H100.", "ωB97M-V single points on 5 structures in our DFT code, with a search for lower electronic states (131 atoms): 308 s on one H100.", "r²SCAN+rVV10 force constants by finite differences in our DFT code, 6 runs (114 to 131 atoms): 816 to 3,387 s each on 16 vCPUs (AMD EPYC, AMD EPYC 9755, Intel Xeon).", "r²SCAN+rVV10 force constants by finite differences in our DFT code, 2 runs (3 to 17 atoms): 35 to 897 s each on 8 vCPUs (AMD EPYC, Intel Xeon)."]}